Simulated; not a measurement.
{"formula": "Hf3NiAu2Al3", "space_group": "P-62m", "property": "relaxed structure and formation energy", "method": {"name": "r²SCAN", "program": "our DFT code", "known_error": "On alloys and other crystals with few anions or none in our tests, it missed measured formation enthalpies by 0.05 eV per atom and volumes by 1.5% on average. Its competing phases and elements may have used any of our builds. Put on one zero, their energies agreed within 0.13 meV per atom in nine of ten, but about one magnetic run in fifty ended in another state."}, "notes": ["A learned potential took the relaxation's first steps, and DFT finished it. No distortion of lower symmetry was looked for, except any that an order of spins or orbitals brings, so the crystal may be unstable against one.", "The values with spin–orbit coupling rest on a further run, with no atom moved. All the others leave it out. In our tests on six compounds, our DFT code and VASP differed by 0.01 eV per atom on average in the coupling's effect on the formation energy.", "The hull is built from a list of measured and predicted phases of these elements, in the same method. Most of those were relaxed by a learned potential and then loosely by DFT, which in a few left the potential's cell as it was.", "In our tests the cohesive energies of 22 transition metals missed by 0.4 eV per atom on average, and a compound carries its elements' errors in proportion.", "The states at the Fermi level are averaged over about 0.1 eV.", "The formation energy is relative to hcp Hf, ferromagnetic fcc Ni, fcc Au and fcc Al.", "Our list of phases has no other structure of this formula, so none was compared."], "values": {"formation_energy_eV_per_atom": -0.669, "energy_above_hull_meV_per_atom": 0, "cohesive_energy_eV_per_atom": 5.26, "band_gap_eV": 0.0, "states_at_fermi_level_per_eV_per_atom": 0.33, "unenhanced_sommerfeld_coefficient_mJ_per_K2_per_mol_of_atoms": 0.77, "density_g_per_cm3": 11.43, "volume_Å3_per_atom": 17.26, "magnetic_order": "none", "formation_energy_with_spin_orbit_eV_per_atom": -0.703, "band_gap_with_spin_orbit_eV": 0.0, "states_at_fermi_level_with_spin_orbit_per_eV_per_atom": 0.35, "dimensions_of_bonding": 3, "is_polar": false, "nearest_neighbours_Å": {"Ni–Al": 2.55, "Au–Al": 2.62, "Hf–Ni": 2.69}, "neighbours": {"Hf": "1 Ni at 2.69 Å, 4 Au at 2.86 Å, 6 Al (4 at 3.08 and 2 at 3.14 Å) and 4 Hf at 3.53 Å", "Ni": "6 Al at 2.55 Å and 3 Hf at 2.69 Å", "Au": "3 Al at 2.62 Å and 6 Hf at 2.86 Å", "Al": "2 Ni at 2.55 Å, 2 Au at 2.62 Å, 2 Al at 2.74 Å and 6 Hf (4 at 3.08 and 2 at 3.14 Å)"}, "shortest_distances_of_other_pairs_Å": {"Au–Au": 3.86}, "lowest_mixture_of_other_formulas": [{"formula": "HfAuAl", "space_group": "P-62m", "share_of_atoms": 0.667, "formation_energy_eV_per_atom": -0.626, "structure_is_from": "our own calculations"}, {"formula": "HfNiAl", "space_group": "P-62m", "share_of_atoms": 0.333, "formation_energy_eV_per_atom": -0.674, "structure_is_from": "the Materials Project"}], "energy_above_that_mixture_meV_per_atom": -27}, "structure": {"cell": {"a": 6.689, "c": 4.008}, "sites": [["Hf", "3f", 0.4021, 0, 0], ["Ni", "1a", 0, 0, 0], ["Au", "2d", "1/3", "2/3", 0.5], ["Al", "3g", 0.7638, 0, 0.5]], "relaxed_in": "r²SCAN", "before_relaxation": {"source": "a calculated one from the Open Quantum Materials Database", "space_group": "P-62m", "cell": {"a": 6.728, "c": 4.028}, "sites": [["Hf", "3f", 0.4021, 0, 0], ["Ni", "1a", 0, 0, 0], ["Au", "2d", "1/3", "2/3", 0.5], ["Al", "3g", 0.7636, 0, 0.5]]}}, "notes_on_the_results": {"notes": ["The relaxed crystal is itself among the listed phases, one from OQMD.", "No lower state came from starting with parallel spins."]}, "run_times": {"relaxation_and_ground_state": ["The learned potential PET-OMat, first guess at the structure, which DFT may not use (9 atoms): 13 s on 4 vCPUs (AMD EPYC).", "Our DFT code, r²SCAN single point, 5 runs (9 atoms): from 11 s (243 k-points, light settings) to 24 s (243 k-points, spin-polarised, light settings) on 4 vCPUs (AMD EPYC), summing to 89 s.", "Our DFT code, r²SCAN relaxation (9 atoms, 360 k-points, 5 steps): 40 s on 4 vCPUs (AMD EPYC).", "Our DFT code, r²SCAN single point with band energies (9 atoms, 360 k-points, bands at 134 k-points): 34 s on 4 vCPUs (AMD EPYC).", "Our DFT code, r²SCAN single point with density of states (9 atoms, 175 k-points, 1,400-point k-mesh for the density of states): 25 s on 4 vCPUs (AMD EPYC).", "Our DFT code, r²SCAN+SOC single point with density of states (9 atoms, 175 k-points, 1,400-point k-mesh for the density of states): 33 s on 16 vCPUs (AMD EPYC).", "Together these used 22 vCPU-minutes."]}}